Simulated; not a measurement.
{"formula": "BaLa3", "space_group": "P4/mmm", "property": "magnetic ground state among collinear orders", "method": {"name": "r²SCAN", "program": "dft", "known_error": "On metals with no moment on V to Ni or in an f shell in our tests, it told rightly whether a magnet has a net moment or is an antiferromagnet in 4 of 7, gave moments to 7 of 18 that have no magnetic order, and made weak magnets' moments several times too large. Its competing phases and elements may have used any of our builds. Put on one zero, their energies agreed within 0.13 meV per atom in nine of ten, but about one magnetic run in fifty ended in another state."}, "notes": ["The moments are spins alone, and a site's is that within a sphere whose radius is about 0.4 of its atom's shortest bond.", "A label such as La2 counts that element's sites, in the structure's order."], "caution": "Some of these results are doubtful; see the notes after them.", "structure": {"cell": {"a": 3.831, "c": 11.947}, "sites": [["Ba", "1a", 0, 0, 0], ["La", "1b", 0, 0, 0.5], ["La", "2h", 0.5, 0.5, 0.2887]], "relaxed_in": "r²SCAN", "starting_structure": "a calculated one from the Alexandria database"}, "values": {"magnetic_order": "antiferromagnetic", "kind_of_order_is_decided_in_this_method": true, "net_moment_μB_per_formula_unit": 0.0, "site_moments_μB": {"La2": [0.44, -0.44]}}, "ground_state": {"method": "r²SCAN", "program": "dft", "energy_above_hull_meV_per_atom": 64}, "notes_on_the_results": {"notes": ["By their coarse meshes of k-points, the list's energies can be several meV off.", "Spins are parallel out to 3.83 Å, and opposed in all of the La2–La2 pairs at 5.05 Å and in none at 5.42 Å. The spins form alternating (001) layers, 5.0 to 6.9 Å apart. DFT often gives a metal weak moments that the real one lacks, so this one's may not be real.", "This is the lowest state found from 19 collinear starts. The list's distances and energies, per magnetic atom, are from rougher runs with fewer k-points, on one structure close to the final one. With the two compared states relaxed and with the full k-points, this state lies 45 meV per magnetic atom below the state without moments. The atoms that count as magnetic here are 2/3 of the La."]}}